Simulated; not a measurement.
{"formula": "Na3Sr3GaP4", "space_group": "P6_3mc", "property": "dielectric response", "method": {"name": "r²SCAN perturbation theory for the field, and r²SCAN+rVV10 finite displacements for the vibrations, at 0 K", "program": "dft", "known_error": "In our tests against measurements, in r²SCAN, electronic permittivities of main-group and closed-shell compounds were typically 4% too high (65 crystals), and static ones under 20 were 4% off (85, mostly measured at room temperature)."}, "notes": ["In our tests on crystals that have gaps under 1.5 eV and no Pb or Bi, the electronic permittivity was up to 40% off.", "The indices and the reflectance, at normal incidence, hold well below the gap and above the vibrations, and the polarisability is by Clausius and Mossotti's relation. A single permittivity is a mean over directions, and the single index and the reflectance follow from the mean electronic permittivity. The principal indices are listed lowest first, and the birefringence is their spread.", "Tensors have x along a and y in the plane of a and b, and a Born tensor is that of the atom at its site's listed position, with a row for each direction of the field. An element's sites are numbered in the structure's order.", "The listed frequencies are harmonic, at Γ and transverse, with each degenerate set given once. Stability away from Γ wasn't calculated.", "The static permittivity is for a cell that keeps its shape, so it leaves out any part from a piezoelectric strain."], "caution": "Some of these results are doubtful; see the notes after them.", "values": {"static_permittivity": 14.0, "electronic_permittivity": 6.64, "ionic_permittivity": 7.32, "refractive_index": 2.58, "principal_refractive_indices": [2.539, 2.539, 2.649], "birefringence": 0.109, "reflectance_below_the_gap": 0.194, "electronic_polarisability_Å3_per_formula_unit": 43.2, "static_permittivity_tensor": [[13.2, 0, 0], [0, 13.2, 0], [0, 0, 15.4]], "electronic_permittivity_tensor": [[6.45, 0, 0], [0, 6.45, 0], [0, 0, 7.01]], "born_charges_e": [{"site": "Na", "mean": 1.1, "tensor": [[1.06, 0.22, -0.08], [0.22, 1.31, 0.05], [-0.2, 0.12, 0.94]]}, {"site": "Sr", "mean": 2.16, "tensor": [[2.41, -0.77, -0.5], [-0.77, 1.52, 0.29], [-0.17, 0.1, 2.54]]}, {"site": "Ga", "mean": 1.7, "tensor": [[1.62, 0, 0], [0, 1.62, 0], [0, 0, 1.86]]}, {"site": "P1", "mean": -3.1, "tensor": [[-2.6, 0, 0], [0, -2.6, 0], [0, 0, -4.11]]}, {"site": "P2", "mean": -2.79, "tensor": [[-2.81, -0.04, -0.31], [-0.04, -2.85, 0.18], [-0.2, 0.12, -2.72]]}], "infrared_active_frequencies_cm-1": [78, 105, 109, 118, 132, 136, 141, 150, 162, 165, 196, 198, 218, 238, 262, 303, 308], "permittivity_that_each_adds": [0.09, 0.4, 0.26, 0.09, 0.14, 0.13, 1.42, 0.48, 0.26, 0.15, 1.77, 0.2, 0.47, 0.77, 0.24, 0.43, 0.02], "other_optical_frequencies_cm-1": [72, 82, 88, 92, 95, 96, 101, 117, 129, 139, 149, 159, 162, 167, 177, 184, 197, 212, 217, 235, 236, 255, 266, 290, 306], "highest_polar_longitudinal_frequency_cm-1": 329}, "structure": {"cell": {"a": 9.335, "c": 7.356}, "sites": [["Na", "6c", 0.1342, 0.8658, 0], ["Sr", "6c", 0.4775, 0.5225, 0.3311], ["Ga", "2b", "1/3", "2/3", 0.7061], ["P", "2b", "1/3", "2/3", 0.0445], ["P", "6c", 0.1904, 0.8096, 0.6117]], "relaxed_in": "r²SCAN+rVV10", "starting_structure": "a measured one from the Crystallography Open Database"}, "ground_state": {"method": "r²SCAN+rVV10", "program": "dft", "energy_above_hull_meV_per_atom": 0, "magnetic_order": "none"}, "notes_on_the_results": {"notes": ["The least direct gap is only 1.01 eV in r²SCAN+rVV10, whose gaps are usually too narrow, so the electronic permittivity and the figures that grow with it may be too large. In our tests r²SCAN's ε∞ was 7% above measurement in GaAs, but 29% in Cu₂O, whose band edge has d states.", "Of the 7.32 that the ions add to the mean permittivity, 1.77 comes from the vibration at 196 cm⁻¹ (kinetic energy 74% P and 14% Ga), 1.42 from that at 141 cm⁻¹ (44% Na, 32% Sr and 23% P) and 0.77 from that at 238 cm⁻¹ (49% P and 43% Na). The lowest vibration that adds 0.1 or more is at 105 cm⁻¹ (49% Sr, 27% Ga and 21% Na), and adds 0.40. The polar vibrations' mean frequency, weighted by what each adds and taken over inverse squares, is 163 cm⁻¹. That leaves out those under 105 cm⁻¹, which together add only 0.09.", "The lowest optical vibration's kinetic energy is 89% Sr, and the highest one's 98% P.", "The remaining notes are on the crystal's structure and ground state.", "At its size, the gap in r²SCAN+rVV10 is typically 20 to 40% too narrow, by our tests, and can be under half the real one."]}, "run_times": {"this_property": ["r²SCAN+rVV10 finite-difference Γ-point phonons with their ground state (22 atoms, 80 k-points): 3.4 min on 16 vCPUs (AMD EPYC).", "r²SCAN DFPT permittivity and Born charges with their ground state (22 atoms, 80 k-points, further k-points of its own for the field's response): 71 s on 16 vCPUs (AMD EPYC).", "Together these used 73 vCPU-minutes."]}}